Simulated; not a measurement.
{"material": "VNi₃ on AlGaAs₂(110)", "family": "metallic compounds on III–V and II–VI semiconductors", "design": {"semiconductor": "AlGaAs2", "face": "(110)", "contact": "VNi3"}, "name": "VNi₃ on AlGaAs₂(110)", "semiconductor": "AlGaAs2", "semiconductor_face": "(110)", "contact": "VNi3", "contact_structure": "relaxed from COD 1537762", "contact_space_group": "I4/mmm", "spin": "none, so any magnetic order is left out", "terminating_element": null, "segregated_element": null, "method": "Periodic cells of alternating semiconductor and contact, each with two interfaces and its own orientation of the contact, which takes the strain. The learned potential PET-MAD chose each cell's endings and arrangement. Our DFT code then relaxed all but the semiconductor's middle in r²SCAN (PAW, 480 eV). A barrier joins r²SCAN's Fermi level to the bulk's HSE06 band edges through the electrostatic potential in that middle, with spin–orbit coupling in the valence edge. It and the interface energy are means of the cell's two interfaces. The interface energy is against the bulk semiconductor and the strained contact, whose strain energy is the learned potential's, at the chemical potentials given, which are in the middle of any range that is left free, and against the pure element for any added atoms. That with no reservoir has each cell at the potentials that favour it least, of those that the two crystals allow with the difference between the two mixed elements held as given. A relaxation has settled once its forces are under 0.12 eV/Å and the next step promises under 0.03 eV, or once they are under 0.35 eV/Å and two steps have gained under 0.03 eV.", "check_against_measurements": {"summary": "This method failed its comparison with measurements on such contacts. Against 47 published barriers of cleanly laid contacts on III–V crystals, nearly all pure metals and two on an antimony-covered face, it was 0.30 eV off (root mean square), and 0.19 eV too low on average. The difference between two contacts on one crystal was 0.22 eV off, which is worse than the 0.17 eV of predicting none, though the difference between two semiconductors under one metal did beat that. These compounds, the ordered alloys and interface energies are unchecked. So these values are this method's, and aren't known to be a real contact's.", "properties": {}}, "notes": ["arsenic's chemical potential is against its layers as r²SCAN relaxed them, which lie much further apart than in grey arsenic", "every interface is clean and at 0 K; the search lets the outer 3 to 4 Å of each crystal mix, which for a reactive metal can take up most or all of the contact, as that may be only 11 Å thick", "the search is short and can miss the lowest arrangement, and the barriers have no image lowering or band bending", "the k-mesh is shifted to leave out the zone's centre, so states at a band's very edge aren't sampled; a negative barrier means that the Fermi level lies in the band, and its size is rough", "VASP supplied the band edges' small steps from the k-mesh to the true extrema, and the spin–orbit shift", "the two mixed elements' chemical potentials differ as the energies of formation of AlAs and GaAs do, or as nearly as the contact allows", "AlGaAs₂ is an ordered crystal, which stands for the alloy with equal parts", "a parent compound's calculated gap is 0.2 to 0.4 eV too narrow, so this crystal's is probably narrower than the real alloy's"], "caution": "Some of these results are doubtful; see the notes after them.", "electron_barrier_eV": 0.77, "hole_barrier_eV": 0.97, "hse06_band_gap_eV": 1.74, "interface_energy_J_per_m2": 0.94, "interface_energy_with_no_reservoir_J_per_m2": 1.16, "values_are": "means over the cells", "cells_without_a_result": 0, "barrier_standard_error_eV": 0.08, "barrier_standard_error_is": "from the 0.14 eV by which such a contact's cells usually scatter", "chemical_potentials_against_the_elements_eV": {"Al": -0.79, "Ga": -0.45, "As": -0.45, "V": -0.45, "Ni": -0.15}, "cells": [{"contact_face": "(101)", "contact_strains_percent": [2.8, -0.1], "area_angstrom2": 113.8, "formula": "Al35As65Ga30Ni120V32", "electron_barrier_eV": 0.81, "hole_barrier_eV": 0.92, "interface_energy_J_per_m2": 1.0, "k_mesh": [4, 2, 1], "largest_force_eV_per_angstrom": 0.051, "relaxation_settled": true, "thickest_mixed_layer_angstrom": 0.0, "contact_atoms": 152, "contact_atoms_over_3.6_angstrom_from_the_semiconductors": 88, "structure_from_the_learned_potential": {"lattice_angstrom": [[-8.029, 5.667, 0.0], [-4.015, -11.333, 0.0], [2.436, 3.258, 40.044]], "species": ["Ni", "Ni", "Ni", "Ni", "Ni", "Ni", "Ni", "Ni", "V", "V", "V", "V", "V", "V", "V", "V", "Ni", "Ni", "Ni", "Ni", "Ni", "Ni", "Ni", "Ni", "Ni", "Ni", "Ni", "Ni", "Ni", "Ni", "Ni", "Ni", "Ni", "Ni", "Ni", "Ni", "Ni", "Ni", "Ni", "Ni", "Al", "As", "Al", "Al", "As", "Al", "Al", "As", "As", "As", "As", "As", "As", "Ga", "Ga", "As", "Ga", "As", "Ga", "Ga", "Al", "Al", "Al", "Al", "Al", "As", "As", "As", "As", "As", "Ga", "As", "Ga", "As", "Ga", "As", "Ga", "As", "Ga", "As", "Al", "Al", "Al", "Al", "Al", "As", "As", "As", "As", "As", "Ga", "As", "Ga", "As", "Ga", "As", "Ga", "As", "Ga", "As", "Al", "Al", "Al", "Al", "Al", "As", "As", "As", "As", "As", "Ga", "As", "Ga", "As", "Ga", "As", "Ga", "As", "Ga", "As", "Al", "Al", "Al", "Al", "Al", "As", "As", "As", "As", "As", "Ga", "As", "Ga", "As", "Ga", "As", "Ga", "As", "Ga", "As", "As", "As", "As", "As", "Al", "As", "Al", "Al", "Al", "Al", "Ga", "Ga", "As", "Ga", "As", "Ga", "Ga", "As", "As", "As", "As", "As", "As", "As", "Al", "Al", "Al", "Al", "As", "Al", "Ni", "Ni", "Ni", "Ni", "Ni", "Ni", "Ni", "Ni", "Ni", "Ni", "Ni", "Ni", "Ni", "Ni", "Ni", "Ni", "Ni", "Ni", "Ni", "Ni", "Ni", "Ni", "Ni", "Ni", "V", "V", "V", "V", "V", "V", "V", "V", "Ni", "Ni", "Ni", "Ni", "Ni", "Ni", "Ni", "Ni", "Ni", "Ni", "Ni", "Ni", "Ni", "Ni", "Ni", "Ni", "Ni", "Ni", "Ni", "Ni", "Ni", "Ni", "Ni", "Ni", "V", "V", "V", "V", "V", "V", "V", "V", "Ni", "Ni", "Ni", "Ni", "Ni", "Ni", "Ni", "Ni", "Ni", "Ni", "Ni", "Ni", "Ni", "Ni", "Ni", "Ni", "Ni", "Ni", "Ni", "Ni", "Ni", "Ni", "Ni", "Ni", "V", "V", "V", "V", "V", "V", "V", "V", "Ni", "Ni", "Ni", "Ni", "Ni", "Ni", "Ni", "Ni", "Ni", "Ni", "Ni", "Ni", "Ni", "Ni", "Ni", "Ni"], "cartesian_positions_angstrom": [[-9.288, -5.755, -16.243], [-7.785, 2.05, -16.233], [-3.263, -2.911, -16.217], [-6.75, -2.206, -16.21], [-5.779, -6.465, -16.207], [-10.264, -1.509, -16.206], [-0.751, 0.624, -16.213], [-4.276, 1.329, -16.193], [-7.844, -7.692, -15.459], [-7.35, 4.371, -15.445], [-4.308, -8.411, -15.446], [-2.81, -0.598, -15.417], [-9.832, 0.805, -15.402], [-6.309, 0.105, -15.399], [-8.834, -3.462, -15.407], [-5.332, -4.145, -15.39], [-2.368, 1.734, -14.732], [-10.865, -4.632, -14.725], [-1.378, -2.53, -14.707], [-5.922, 2.448, -14.708], [-3.875, -6.118, -14.691], [-8.326, -1.127, -14.675], [-7.42, -5.364, -14.686], [-4.839, -1.828, -14.654], [-3.436, -3.833, -13.901], [-7.946, 1.172, -13.904], [-6.924, -3.08, -13.889], [-9.493, -6.569, -13.883], [-10.372, -2.392, -13.843], [-5.961, -7.367, -13.832], [-0.925, -0.13, -13.826], [-4.403, 0.523, -13.782], [-4.052, 2.89, -13.222], [-4.409, -9.111, -13.199], [-9.998, -0.1, -13.176], [-7.493, 3.516, -13.161], [-5.529, -5.094, -13.172], [-6.495, -0.732, -13.042], [-2.903, -1.524, -13.066], [-8.929, -4.213, -13.004], [-10.993, -5.322, -12.476], [-7.626, -6.287, -12.466], [-2.469, 1.262, -12.42], [-1.546, -3.535, -12.397], [-4.008, -6.88, -12.42], [-6.084, 1.725, -12.389], [-5.097, -2.96, -12.348], [-8.458, -1.823, -12.382], [-4.557, -0.666, -11.782], [-0.944, -1.198, -11.713], [-10.061, -4.257, -10.299], [-5.861, -4.103, -10.149], [-1.942, -4.376, -10.097], [-3.999, -5.701, -10.1], [-7.916, -5.495, -10.088], [-2.069, 1.577, -9.98], [-8.011, -0.183, -10.108], [-6.16, 1.51, -9.921], [-0.12, 0.109, -9.74], [-4.097, 0.261, -9.588], [-10.056, -2.901, -8.11], [-1.992, -2.923, -8.074], [-5.989, -2.868, -8.035], [-6.044, -8.394, -7.97], [-6.022, 2.927, -7.972], [-8.026, -6.996, -8.094], [-3.993, -7.099, -8.07], [-8.023, -1.523, -8.056], [-3.985, -1.487, -7.952], [-8.07, 4.21, -7.935], [-8.029, -5.667, -6.022], [-6.022, 1.422, -6.022], [-8.029, 0.0, -6.022], [-10.037, -4.245, -6.022], [-4.015, -5.667, -6.022], [-6.022, -9.911, -6.022], [-4.015, 0.0, -6.022], [-6.022, -4.245, -6.022], [0.0, 0.0, -6.022], [-2.007, -4.245, -6.022], [-6.022, 2.833, -4.015], [-10.037, -2.833, -4.015], [-6.022, -8.5, -4.015], [-6.022, -2.833, -4.015], [-2.007, -2.833, -4.015], [-8.029, -7.089, -4.015], [-8.029, -1.422, -4.015], [-4.015, -7.089, -4.015], [-4.015, -1.422, -4.015], [-8.029, 4.245, -4.015], [-8.029, -5.667, -2.007], [-6.022, 1.422, -2.007], [-8.029, 0.0, -2.007], [-10.037, -4.245, -2.007], [-4.015, -5.667, -2.007], [-6.022, -9.911, -2.007], [-4.015, 0.0, -2.007], [-6.022, -4.245, -2.007], [0.0, 0.0, -2.007], [-2.007, -4.245, -2.007], [-6.022, 2.833, 0.0], [-10.037, -2.833, 0.0], [-6.022, -8.5, 0.0], [-6.022, -2.833, 0.0], [-2.007, -2.833, 0.0], [-8.029, -7.089, 0.0], [-8.029, -1.422, 0.0], [-4.015, -7.089, 0.0], [-4.015, -1.422, 0.0], [-8.029, 4.245, 0.0], [-8.029, -5.667, 2.007], [-6.022, 1.422, 2.007], [-8.029, 0.0, 2.007], [-10.037, -4.245, 2.007], [-4.015, -5.667, 2.007], [-6.022, -9.911, 2.007], [-4.015, 0.0, 2.007], [-6.022, -4.245, 2.007], [0.0, 0.0, 2.007], [-2.007, -4.245, 2.007], [-6.022, 2.833, 4.015], [-10.037, -2.833, 4.015], [-6.022, -8.5, 4.015], [-6.022, -2.833, 4.015], [-2.007, -2.833, 4.015], [-8.029, -7.089, 4.015], [-8.029, -1.422, 4.015], [-4.015, -7.089, 4.015], [-4.015, -1.422, 4.015], [-8.029, 4.245, 4.015], [-8.029, -5.667, 6.022], [-6.022, 1.422, 6.022], [-8.029, 0.0, 6.022], [-10.037, -4.245, 6.022], [-4.015, -5.667, 6.022], [-6.022, -9.911, 6.022], [-4.015, 0.0, 6.022], [-6.022, -4.245, 6.022], [0.0, 0.0, 6.022], [-2.007, -4.245, 6.022], [-3.97, -1.567, 7.87], [-7.994, 4.196, 7.972], [-8.058, -1.51, 8.003], [-4.04, -7.03, 8.072], [-6.056, -8.388, 7.978], [-8.061, -6.987, 8.141], [-6.029, -2.857, 8.033], [-10.108, -2.834, 8.06], [-1.945, -2.91, 8.051], [-5.986, 2.8, 8.074], [-3.896, 0.011, 9.641], [-7.989, 5.786, 9.786], [-1.991, 1.499, 9.93], [-8.054, -0.234, 10.074], [-5.994, 1.174, 9.978], [-8.018, -5.384, 10.082], [-4.036, -5.6, 10.09], [-1.922, -4.332, 10.082], [-5.924, -3.999, 10.214], [-10.1, -4.0, 10.308], [-7.462, 3.836, 11.549], [-3.097, -1.28, 11.64], [-8.384, -1.68, 12.259], [-4.02, -6.827, 12.321], [-1.515, -3.388, 12.323], [-5.124, -2.728, 12.346], [-2.486, 1.218, 12.358], [-5.914, 1.736, 12.36], [-7.63, -6.194, 12.41], [-11.077, -5.196, 12.478], [-10.412, -2.941, 12.664], [-7.199, -3.731, 12.93], [-1.111, -0.845, 12.984], [-5.621, 4.109, 13.046], [-6.061, -7.875, 13.076], [-4.553, -0.182, 13.09], [-3.586, -4.57, 13.151], [-8.022, 0.464, 13.154], [-10.101, -0.702, 13.741], [-5.708, -5.564, 13.751], [-7.648, 2.848, 13.769], [-3.145, -2.193, 13.8], [-6.589, -1.418, 13.802], [-9.151, -4.91, 13.86], [-4.096, 2.184, 13.848], [-4.643, -9.815, 13.866], [-8.704, -2.611, 14.581], [-4.141, -7.547, 14.584], [-1.658, -4.073, 14.62], [-6.145, 0.9, 14.623], [-5.215, -3.35, 14.639], [-2.653, 0.195, 14.633], [-7.744, -6.873, 14.655], [-7.246, 5.158, 14.66], [-10.747, -3.822, 15.278], [-7.254, -4.515, 15.331], [-1.24, -1.743, 15.352], [-5.759, 3.227, 15.362], [-3.732, -5.255, 15.368], [-6.243, -8.792, 15.36], [-4.728, -1.024, 15.367], [-8.243, -0.305, 15.377], [-5.801, -6.481, 16.128], [-7.795, 2.005, 16.135], [-10.303, -1.524, 16.135], [-3.286, -2.959, 16.147], [-6.804, -2.236, 16.156], [-4.278, 1.291, 16.161], [-9.335, -5.789, 16.164], [-0.783, 0.586, 16.165], [-7.364, 4.32, 16.931], [-8.871, -3.451, 16.885], [-6.342, 0.084, 16.921], [-7.86, -7.712, 16.917], [-5.354, -4.17, 16.925], [-2.832, -0.634, 16.921], [-4.337, -8.411, 16.873], [-1.829, -4.876, 16.922], [-10.926, -4.671, 17.654], [-8.412, -1.141, 17.679], [-5.901, 2.398, 17.678], [-7.414, -5.388, 17.659], [-4.896, -1.852, 17.676], [-2.386, 1.693, 17.677], [-3.896, -6.102, 17.671], [-1.384, -2.562, 17.675], [-10.482, -2.381, 18.435], [-7.963, 1.161, 18.444], [-9.479, -6.634, 18.448], [-6.973, -3.094, 18.444], [-4.45, 0.448, 18.452], [-5.957, -7.341, 18.429], [-3.453, -3.802, 18.448], [-0.941, -0.26, 18.452], [-4.51, -9.283, 19.208], [-10.031, -0.082, 19.224], [-7.522, 3.455, 19.236], [-9.032, -4.327, 19.207], [-6.515, -0.791, 19.222], [-4.007, 2.751, 19.226], [-5.519, -5.043, 19.223], [-3.003, -1.503, 19.229], [-11.092, -5.552, 19.983], [-8.582, -2.01, 19.985], [-6.065, 1.527, 19.995], [-7.578, -6.263, 19.984], [-5.066, -2.722, 19.985], [-2.554, 0.819, 19.992], [-4.066, -6.969, 19.988], [-1.551, -3.43, 19.991], [-10.645, -3.233, 20.745], [-8.126, 0.311, 20.747], [-5.621, 3.846, 20.76], [-7.131, -3.942, 20.744], [-4.613, -0.406, 20.76], [-6.122, -8.195, 20.751], [-3.613, -4.649, 20.746], [-1.105, -1.116, 20.764], [-10.196, -0.931, 21.523], [-7.683, 2.607, 21.549], [-9.198, -5.185, 21.52], [-6.677, -1.639, 21.52], [-4.17, 1.898, 21.537], [-5.686, -5.896, 21.53], [-3.167, -2.352, 21.542], [-4.68, -10.142, 21.528], [-4.234, -7.842, 22.307], [-1.717, -4.297, 22.303], [-7.245, 4.907, 22.304], [-8.754, -2.884, 22.29], [-6.226, 0.656, 22.31], [-7.741, -7.139, 22.308], [-5.235, -3.593, 22.29], [-2.721, -0.053, 22.309], [-10.816, -4.102, 23.055], [-8.293, -0.563, 23.038], [-5.778, 2.977, 23.079], [-7.305, -4.817, 23.047], [-4.781, -1.279, 23.074], [-6.285, -9.063, 23.078], [-3.787, -5.518, 23.04], [-1.272, -1.986, 23.086]]}, "structure_relaxed_in_r2scan": {"lattice_angstrom": [[-8.029, 5.667, 0.0], [-4.015, -11.333, 0.0], [2.434, 3.281, 40.061]], "species": ["Ni", "Ni", "Ni", "Ni", "Ni", "Ni", "Ni", "Ni", "V", "V", "V", "V", "V", "V", "V", "V", "Ni", "Ni", "Ni", "Ni", "Ni", "Ni", "Ni", "Ni", "Ni", "Ni", "Ni", "Ni", "Ni", "Ni", "Ni", "Ni", "Ni", "Ni", "Ni", "Ni", "Ni", "Ni", "Ni", "Ni", "Al", "As", "Al", "Al", "As", "Al", "Al", "As", "As", "As", "As", "As", "As", "Ga", "Ga", "As", "Ga", "As", "Ga", "Ga", "Al", "Al", "Al", "Al", "Al", "As", "As", "As", "As", "As", "Ga", "As", "Ga", "As", "Ga", "As", "Ga", "As", "Ga", "As", "Al", "Al", "Al", "Al", "Al", "As", "As", "As", "As", "As", "Ga", "As", "Ga", "As", "Ga", "As", "Ga", "As", "Ga", "As", "Al", "Al", "Al", "Al", "Al", "As", "As", "As", "As", "As", "Ga", "As", "Ga", "As", "Ga", "As", "Ga", "As", "Ga", "As", "Al", "Al", "Al", "Al", "Al", "As", "As", "As", "As", "As", "Ga", "As", "Ga", "As", "Ga", "As", "Ga", "As", "Ga", "As", "As", "As", "As", "As", "Al", "As", "Al", "Al", "Al", "Al", "Ga", "Ga", "As", "Ga", "As", "Ga", "Ga", "As", "As", "As", "As", "As", "As", "As", "Al", "Al", "Al", "Al", "As", "Al", "Ni", "Ni", "Ni", "Ni", "Ni", "Ni", "Ni", "Ni", "Ni", "Ni", "Ni", "Ni", "Ni", "Ni", "Ni", "Ni", "Ni", "Ni", "Ni", "Ni", "Ni", "Ni", "Ni", "Ni", "V", "V", "V", "V", "V", "V", "V", "V", "Ni", "Ni", "Ni", "Ni", "Ni", "Ni", "Ni", "Ni", "Ni", "Ni", "Ni", "Ni", "Ni", "Ni", "Ni", "Ni", "Ni", "Ni", "Ni", "Ni", "Ni", "Ni", "Ni", "Ni", "V", "V", "V", "V", "V", "V", "V", "V", "Ni", "Ni", "Ni", "Ni", "Ni", "Ni", "Ni", "Ni", "Ni", "Ni", "Ni", "Ni", "Ni", "Ni", "Ni", "Ni", "Ni", "Ni", "Ni", "Ni", "Ni", "Ni", "Ni", "Ni", "V", "V", "V", "V", "V", "V", "V", "V", "Ni", "Ni", "Ni", "Ni", "Ni", "Ni", "Ni", "Ni", "Ni", "Ni", "Ni", "Ni", "Ni", "Ni", "Ni", "Ni"], "cartesian_positions_angstrom": [[-9.279, -5.744, -16.251], [-7.777, 2.06, -16.227], [-3.255, -2.908, -16.22], [-6.736, -2.198, -16.213], [-5.773, -6.454, -16.213], [-10.256, -1.493, -16.219], [-0.742, 0.63, -16.224], [-4.273, 1.333, -16.202], [-7.837, -7.688, -15.456], [-7.335, 4.386, -15.444], [-4.296, -8.402, -15.438], [-2.801, -0.584, -15.422], [-9.827, 0.814, -15.407], [-6.307, 0.116, -15.405], [-8.822, -3.447, -15.41], [-5.318, -4.133, -15.39], [-2.359, 1.742, -14.748], [-10.853, -4.618, -14.741], [-1.379, -2.512, -14.704], [-5.915, 2.466, -14.709], [-3.859, -6.081, -14.706], [-8.313, -1.099, -14.684], [-7.421, -5.327, -14.701], [-4.821, -1.803, -14.662], [-3.434, -3.813, -13.903], [-7.95, 1.178, -13.906], [-6.923, -3.071, -13.9], [-9.485, -6.561, -13.911], [-10.361, -2.387, -13.894], [-5.955, -7.384, -13.865], [-0.912, -0.143, -13.86], [-4.395, 0.527, -13.796], [-4.061, 2.909, -13.197], [-4.378, -9.113, -13.177], [-9.999, -0.113, -13.168], [-7.491, 3.521, -13.172], [-5.529, -5.112, -13.161], [-6.489, -0.725, -13.068], [-2.892, -1.484, -13.071], [-8.934, -4.196, -12.977], [-10.992, -5.35, -12.504], [-7.602, -6.245, -12.488], [-2.45, 1.274, -12.448], [-1.547, -3.529, -12.403], [-4.007, -6.869, -12.434], [-6.1, 1.726, -12.406], [-5.115, -2.966, -12.349], [-8.46, -1.79, -12.374], [-4.571, -0.675, -11.789], [-0.926, -1.206, -11.708], [-10.069, -4.262, -10.279], [-5.869, -4.12, -10.14], [-1.964, -4.37, -10.098], [-4.008, -5.728, -10.103], [-7.933, -5.504, -10.086], [-2.094, 1.583, -9.98], [-8.043, -0.197, -10.085], [-6.186, 1.493, -9.933], [-0.133, 0.135, -9.744], [-4.11, 0.267, -9.593], [-10.065, -2.912, -8.115], [-1.997, -2.917, -8.083], [-5.99, -2.869, -8.041], [-6.051, -8.395, -7.972], [-6.032, 2.918, -7.988], [-8.035, -7.003, -8.08], [-3.994, -7.101, -8.051], [-8.031, -1.528, -8.027], [-3.992, -1.48, -7.95], [-8.075, 4.217, -7.94], [-8.029, -5.667, -6.022], [-6.022, 1.422, -6.022], [-8.029, 0.0, -6.022], [-10.037, -4.245, -6.022], [-4.015, -5.667, -6.022], [-6.022, -9.911, -6.022], [-4.015, 0.0, -6.022], [-6.022, -4.245, -6.022], [0.0, 0.0, -6.022], [-2.007, -4.245, -6.022], [-6.022, 2.833, -4.015], [-10.037, -2.833, -4.015], [-6.022, -8.5, -4.015], [-6.022, -2.833, -4.015], [-2.007, -2.833, -4.015], [-8.029, -7.089, -4.015], [-8.029, -1.422, -4.015], [-4.015, -7.089, -4.015], [-4.015, -1.422, -4.015], [-8.029, 4.245, -4.015], [-8.029, -5.667, -2.007], [-6.022, 1.422, -2.007], [-8.029, 0.0, -2.007], [-10.037, -4.245, -2.007], [-4.015, -5.667, -2.007], [-6.022, -9.911, -2.007], [-4.015, 0.0, -2.007], [-6.022, -4.245, -2.007], [0.0, 0.0, -2.007], [-2.007, -4.245, -2.007], [-6.022, 2.833, 0.0], [-10.037, -2.833, 0.0], [-6.022, -8.5, 0.0], [-6.022, -2.833, 0.0], [-2.007, -2.833, 0.0], [-8.029, -7.089, 0.0], [-8.029, -1.422, 0.0], [-4.015, -7.089, 0.0], [-4.015, -1.422, 0.0], [-8.029, 4.245, 0.0], [-8.029, -5.667, 2.007], [-6.022, 1.422, 2.007], [-8.029, 0.0, 2.007], [-10.037, -4.245, 2.007], [-4.015, -5.667, 2.007], [-6.022, -9.911, 2.007], [-4.015, 0.0, 2.007], [-6.022, -4.245, 2.007], [0.0, 0.0, 2.007], [-2.007, -4.245, 2.007], [-6.022, 2.833, 4.015], [-10.037, -2.833, 4.015], [-6.022, -8.5, 4.015], [-6.022, -2.833, 4.015], [-2.007, -2.833, 4.015], [-8.029, -7.089, 4.015], [-8.029, -1.422, 4.015], [-4.015, -7.089, 4.015], [-4.015, -1.422, 4.015], [-8.029, 4.245, 4.015], [-8.029, -5.667, 6.022], [-6.022, 1.422, 6.022], [-8.029, 0.0, 6.022], [-10.037, -4.245, 6.022], [-4.015, -5.667, 6.022], [-6.022, -9.911, 6.022], [-4.015, 0.0, 6.022], [-6.022, -4.245, 6.022], [0.0, 0.0, 6.022], [-2.007, -4.245, 6.022], [-3.972, -1.56, 7.877], [-8.001, 4.202, 7.978], [-8.059, -1.512, 7.977], [-4.039, -7.02, 8.062], [-6.057, -8.385, 7.988], [-8.069, -6.983, 8.132], [-6.027, -2.856, 8.037], [-10.114, -2.835, 8.064], [-1.949, -2.914, 8.066], [-5.996, 2.798, 8.088], [-3.912, 0.026, 9.654], [-8.011, 5.793, 9.806], [-2.004, 1.5, 9.926], [-8.062, -0.259, 10.071], [-6.018, 1.169, 9.974], [-8.029, -5.37, 10.087], [-4.052, -5.598, 10.104], [-1.919, -4.346, 10.09], [-5.937, -3.984, 10.214], [-10.12, -3.993, 10.294], [-7.424, 3.817, 11.538], [-3.09, -1.309, 11.628], [-8.4, -1.68, 12.282], [-4.029, -6.787, 12.338], [-1.513, -3.377, 12.338], [-5.103, -2.707, 12.359], [-2.488, 1.198, 12.365], [-5.896, 1.729, 12.367], [-7.617, -6.16, 12.416], [-11.065, -5.222, 12.487], [-10.435, -2.927, 12.644], [-7.185, -3.736, 12.899], [-1.102, -0.868, 12.956], [-5.608, 4.103, 13.041], [-6.061, -7.865, 13.053], [-4.547, -0.202, 13.064], [-3.587, -4.548, 13.122], [-8.011, 0.471, 13.106], [-10.099, -0.699, 13.767], [-5.698, -5.575, 13.789], [-7.64, 2.847, 13.777], [-3.132, -2.183, 13.835], [-6.592, -1.431, 13.81], [-9.147, -4.918, 13.85], [-4.089, 2.17, 13.844], [-4.64, -9.836, 13.847], [-8.713, -2.652, 14.58], [-4.135, -7.597, 14.582], [-1.658, -4.087, 14.617], [-6.138, 0.872, 14.608], [-5.216, -3.361, 14.639], [-2.648, 0.172, 14.618], [-7.75, -6.903, 14.649], [-7.257, 5.141, 14.653], [-10.76, -3.842, 15.284], [-7.259, -4.534, 15.324], [-1.233, -1.759, 15.346], [-5.751, 3.214, 15.352], [-3.73, -5.268, 15.344], [-6.241, -8.807, 15.344], [-4.735, -1.041, 15.35], [-8.24, -0.317, 15.346], [-5.798, -6.503, 16.123], [-7.792, 1.991, 16.127], [-10.302, -1.537, 16.133], [-3.285, -2.979, 16.148], [-6.809, -2.252, 16.148], [-4.279, 1.274, 16.146], [-9.339, -5.803, 16.153], [-0.789, 0.576, 16.152], [-7.363, 4.316, 16.929], [-8.869, -3.454, 16.886], [-6.346, 0.073, 16.912], [-7.857, -7.723, 16.917], [-5.356, -4.184, 16.922], [-2.835, -0.641, 16.916], [-4.337, -8.414, 16.879], [-1.826, -4.888, 16.915], [-10.927, -4.679, 17.649], [-8.412, -1.144, 17.674], [-5.902, 2.392, 17.673], [-7.414, -5.397, 17.657], [-4.895, -1.859, 17.671], [-2.387, 1.686, 17.672], [-3.894, -6.108, 17.669], [-1.385, -2.567, 17.668], [-10.476, -2.388, 18.434], [-7.962, 1.159, 18.442], [-9.478, -6.637, 18.443], [-6.968, -3.1, 18.438], [-4.45, 0.446, 18.446], [-5.955, -7.348, 18.431], [-3.452, -3.806, 18.444], [-0.943, -0.261, 18.446], [-4.509, -9.283, 19.214], [-10.03, -0.08, 19.222], [-7.523, 3.458, 19.234], [-9.031, -4.325, 19.21], [-6.514, -0.789, 19.22], [-4.006, 2.752, 19.23], [-5.516, -5.044, 19.224], [-3.003, -1.5, 19.228], [-11.089, -5.547, 19.984], [-8.58, -2.002, 19.984], [-6.062, 1.534, 19.992], [-7.577, -6.258, 19.986], [-5.065, -2.717, 19.984], [-2.553, 0.825, 19.992], [-4.063, -6.963, 19.992], [-1.55, -3.424, 19.989], [-10.643, -3.221, 20.748], [-8.125, 0.325, 20.745], [-5.62, 3.858, 20.758], [-7.13, -3.93, 20.745], [-4.611, -0.394, 20.756], [-6.119, -8.184, 20.756], [-3.611, -4.636, 20.747], [-1.104, -1.101, 20.76], [-10.193, -0.913, 21.528], [-7.682, 2.626, 21.549], [-9.194, -5.171, 21.528], [-6.675, -1.62, 21.524], [-4.164, 1.916, 21.546], [-5.679, -5.878, 21.537], [-3.166, -2.331, 21.547], [-4.674, -10.125, 21.537], [-4.23, -7.819, 22.317], [-1.713, -4.278, 22.31], [-7.239, 4.927, 22.311], [-8.752, -2.863, 22.296], [-6.221, 0.678, 22.313], [-7.736, -7.117, 22.316], [-5.232, -3.573, 22.297], [-2.718, -0.031, 22.313], [-10.812, -4.084, 23.06], [-8.284, -0.538, 23.037], [-5.774, 2.999, 23.08], [-7.298, -4.791, 23.052], [-4.776, -1.256, 23.072], [-6.28, -9.046, 23.079], [-3.782, -5.491, 23.044], [-1.269, -1.964, 23.081]]}}, {"contact_face": "(110)", "contact_strains_percent": [-0.4, -2.6], "area_angstrom2": 68.3, "formula": "Al21As39Ga18Ni67V20", "electron_barrier_eV": 0.8, "hole_barrier_eV": 0.93, "interface_energy_J_per_m2": 1.01, "rough_electron_barriers_at_the_semiconductors_upper_and_lower_faces_from_the_field_in_its_middle_eV": [0.72, 0.89], "k_mesh": [4, 4, 1], "largest_force_eV_per_angstrom": 0.065, "relaxation_settled": true, "thickest_mixed_layer_angstrom": 1.2, "contact_atoms": 87, "contact_atoms_over_3.6_angstrom_from_the_semiconductors": 53, "structure_from_the_learned_potential": {"lattice_angstrom": [[4.015, 5.667, 0.0], [-8.029, 5.667, 0.0], [0.084, 0.011, 39.464]], "species": ["Ni", "Ni", "Ni", "Ni", "Ni", "Ni", "Ni", "Ni", "V", "V", "V", "Ni", "Ni", "Ni", "V", "Ni", "Ni", "Ni", "Ni", "Ni", "Ni", "Ni", "Ni", "Al", "Al", "Al", "As", "Ni", "As", "As", "As", "As", "As", "Ga", "Ga", "Ga", "Al", "Al", "Al", "As", "As", "As", "Ga", "As", "Ga", "As", "Ga", "As", "Al", "Al", "Al", "As", "As", "As", "Ga", "As", "Ga", "As", "Ga", "As", "Al", "Al", "Al", "As", "As", "As", "Ga", "As", "Ga", "As", "Ga", "As", "Al", "Al", "Al", "As", "As", "As", "Ga", "As", "Ga", "As", "Ga", "As", "As", "As", "As", "Al", "Al", "Al", "Ga", "Ga", "Ga", "As", "As", "As", "Ni", "As", "As", "Al", "Al", "Al", "As", "Ni", "Ni", "Ni", "Ni", "Ni", "Ni", "Ni", "Ni", "V", "Ni", "V", "Ni", "V", "V", "Ni", "Ni", "Ni", "Ni", "Ni", "Ni", "Ni", "Ni", "V", "V", "V", "V", "Ni", "Ni", "Ni", "Ni", "Ni", "Ni", "Ni", "Ni", "Ni", "Ni", "Ni", "Ni", "V", "V", "V", "V", "Ni", "Ni", "Ni", "Ni", "Ni", "Ni", "Ni", "Ni", "Ni", "Ni", "Ni", "Ni", "V", "V", "V", "V", "Ni", "Ni", "Ni", "Ni"], "cartesian_positions_angstrom": [[-3.928, 10.425, -16.101], [-3.926, 6.164, -16.056], [2.113, 6.166, -16.041], [0.081, 3.331, -16.034], [-5.924, 7.589, -16.049], [0.097, 7.59, -16.02], [-1.9, 9.041, -16.005], [-1.913, 4.763, -16.003], [-3.86, 8.272, -14.833], [0.109, 5.457, -14.807], [-3.896, 4.043, -14.8], [2.081, 3.985, -14.792], [-1.898, 6.922, -14.762], [-1.922, 2.617, -14.768], [0.08, 1.211, -14.753], [-5.978, 5.551, -14.744], [-4.027, 10.367, -13.733], [-3.929, 6.166, -13.617], [2.074, 6.11, -13.56], [0.125, 3.257, -13.528], [0.085, 7.598, -13.45], [-1.883, 4.772, -13.444], [-1.862, 9.189, -13.442], [-5.795, 7.712, -13.166], [-2.146, 7.117, -12.355], [-1.757, 2.484, -12.277], [0.218, 5.257, -12.307], [0.37, 0.95, -12.216], [-3.918, 4.2, -12.191], [-3.39, 9.856, -11.734], [-5.962, 7.193, -10.328], [2.089, 7.204, -9.975], [-2.061, 6.951, -9.943], [-4.111, 5.568, -10.023], [0.082, 5.789, -9.888], [-3.934, 11.463, -9.822], [-6.016, 8.441, -8.126], [-2.039, 8.477, -8.03], [-1.988, 2.898, -7.974], [0.055, 4.229, -8.024], [-4.059, 4.201, -8.009], [-4.024, 9.887, -7.995], [-4.015, 5.667, -6.022], [-2.007, 7.089, -6.022], [4.015, 5.667, -6.022], [-6.022, 7.089, -6.022], [0.0, 5.667, -6.022], [-2.007, 1.422, -6.022], [-2.007, 8.5, -4.015], [2.007, 2.833, -4.015], [-2.007, 2.833, -4.015], [-4.015, 4.245, -4.015], [-4.015, 9.911, -4.015], [0.0, 4.245, -4.015], [-4.015, 5.667, -2.007], [-2.007, 7.089, -2.007], [4.015, 5.667, -2.007], [-6.022, 7.089, -2.007], [0.0, 5.667, -2.007], [-2.007, 1.422, -2.007], [-2.007, 8.5, 0.0], [-6.022, 8.5, 0.0], [-2.007, 2.833, 0.0], [-4.015, 4.245, 0.0], [-4.015, 9.911, 0.0], [0.0, 4.245, 0.0], [-4.015, 5.667, 2.007], [-2.007, 7.089, 2.007], [4.015, 5.667, 2.007], [-6.022, 7.089, 2.007], [0.0, 5.667, 2.007], [-2.007, 1.422, 2.007], [-2.007, 8.5, 4.015], [-6.022, 8.5, 4.015], [-2.007, 2.833, 4.015], [-4.015, 4.245, 4.015], [-4.015, 9.911, 4.015], [0.0, 4.245, 4.015], [-4.015, 5.667, 6.022], [-2.007, 7.089, 6.022], [4.015, 5.667, 6.022], [-6.022, 7.089, 6.022], [0.0, 5.667, 6.022], [-2.007, 1.422, 6.022], [-4.06, 4.209, 7.998], [0.059, 4.249, 8.024], [-4.04, 9.878, 8.054], [-1.982, 2.928, 7.939], [-2.04, 8.494, 8.009], [-6.038, 8.426, 8.13], [-3.985, 11.471, 9.853], [0.072, 5.842, 9.857], [-4.096, 5.56, 10.016], [-2.082, 6.995, 9.924], [2.085, 7.252, 9.945], [-5.972, 7.151, 10.328], [0.284, 1.066, 12.044], [-3.928, 4.198, 12.15], [0.274, 5.273, 12.244], [-1.767, 2.581, 12.216], [-2.067, 7.095, 12.329], [-5.789, 7.606, 13.116], [-3.82, 10.39, 13.215], [-1.827, 4.783, 13.386], [0.153, 7.575, 13.408], [2.191, 6.154, 13.45], [0.191, 3.264, 13.444], [-1.779, 9.113, 13.488], [-3.869, 6.167, 13.548], [2.277, 3.994, 14.532], [-5.932, 5.543, 14.611], [-3.762, 8.264, 14.685], [-1.846, 2.632, 14.699], [0.124, 1.247, 14.702], [-1.819, 6.903, 14.727], [0.195, 5.462, 14.725], [-3.826, 4.05, 14.747], [-5.839, 7.61, 15.898], [0.199, 3.36, 15.92], [-1.826, 4.766, 15.939], [-3.843, 10.429, 15.93], [2.18, 6.161, 15.941], [0.179, 7.595, 15.958], [-1.819, 9.038, 15.964], [-3.854, 6.172, 15.972], [2.184, 4.049, 17.141], [-5.855, 5.491, 17.152], [-1.836, 6.895, 17.193], [-1.826, 2.644, 17.174], [0.179, 1.229, 17.172], [-3.841, 8.312, 17.175], [-3.834, 4.058, 17.209], [0.174, 5.473, 17.197], [2.186, 6.184, 18.431], [-5.845, 7.603, 18.423], [-1.831, 9.022, 18.444], [-1.829, 4.769, 18.446], [-3.839, 10.436, 18.419], [-3.839, 6.186, 18.447], [0.178, 7.6, 18.447], [0.177, 3.35, 18.429], [0.178, 5.476, 19.69], [0.177, 1.226, 19.678], [-3.837, 8.313, 19.673], [-3.838, 4.059, 19.698], [-1.831, 2.643, 19.687], [2.183, 4.06, 19.667], [-5.847, 5.478, 19.675], [-1.83, 6.897, 19.697], [0.178, 7.602, 20.942], [0.174, 3.354, 20.927], [-3.84, 10.435, 20.908], [-3.837, 6.185, 20.929], [2.184, 6.182, 20.928], [-5.844, 7.604, 20.914], [-1.828, 9.025, 20.943], [-1.83, 4.772, 20.947], [-1.831, 6.904, 22.213], [-1.833, 2.644, 22.204], [2.172, 4.05, 22.194], [-5.85, 5.493, 22.204], [-3.834, 4.059, 22.189], [0.174, 5.477, 22.186], [0.176, 1.233, 22.166], [-3.834, 8.31, 22.17]]}, "structure_relaxed_in_r2scan": {"lattice_angstrom": [[4.015, 5.667, 0.0], [-8.029, 5.667, 0.0], [0.077, 0.001, 39.482]], "species": ["Ni", "Ni", "Ni", "Ni", "Ni", "Ni", "Ni", "Ni", "V", "V", "V", "Ni", "Ni", "Ni", "V", "Ni", "Ni", "Ni", "Ni", "Ni", "Ni", "Ni", "Ni", "Al", "Al", "Al", "As", "Ni", "As", "As", "As", "As", "As", "Ga", "Ga", "Ga", "Al", "Al", "Al", "As", "As", "As", "Ga", "As", "Ga", "As", "Ga", "As", "Al", "Al", "Al", "As", "As", "As", "Ga", "As", "Ga", "As", "Ga", "As", "Al", "Al", "Al", "As", "As", "As", "Ga", "As", "Ga", "As", "Ga", "As", "Al", "Al", "Al", "As", "As", "As", "Ga", "As", "Ga", "As", "Ga", "As", "As", "As", "As", "Al", "Al", "Al", "Ga", "Ga", "Ga", "As", "As", "As", "Ni", "As", "As", "Al", "Al", "Al", "As", "Ni", "Ni", "Ni", "Ni", "Ni", "Ni", "Ni", "Ni", "V", "Ni", "V", "Ni", "V", "V", "Ni", "Ni", "Ni", "Ni", "Ni", "Ni", "Ni", "Ni", "V", "V", "V", "V", "Ni", "Ni", "Ni", "Ni", "Ni", "Ni", "Ni", "Ni", "Ni", "Ni", "Ni", "Ni", "V", "V", "V", "V", "Ni", "Ni", "Ni", "Ni", "Ni", "Ni", "Ni", "Ni", "Ni", "Ni", "Ni", "Ni", "V", "V", "V", "V", "Ni", "Ni", "Ni", "Ni"], "cartesian_positions_angstrom": [[-3.926, 10.441, -16.106], [-3.928, 6.174, -16.061], [2.12, 6.174, -16.035], [0.097, 3.344, -16.034], [-5.918, 7.599, -16.052], [0.1, 7.598, -16.025], [-1.9, 9.056, -15.997], [-1.909, 4.765, -16.008], [-3.862, 8.283, -14.806], [0.109, 5.469, -14.828], [-3.893, 4.054, -14.817], [2.112, 3.982, -14.779], [-1.903, 6.92, -14.788], [-1.915, 2.628, -14.78], [0.094, 1.233, -14.742], [-5.984, 5.57, -14.748], [-4.001, 10.396, -13.719], [-3.937, 6.186, -13.612], [2.067, 6.104, -13.564], [0.145, 3.276, -13.519], [0.084, 7.605, -13.45], [-1.88, 4.771, -13.467], [-1.861, 9.218, -13.441], [-5.766, 7.732, -13.084], [-2.142, 7.128, -12.376], [-1.754, 2.495, -12.291], [0.176, 5.317, -12.31], [0.334, 0.98, -12.238], [-3.904, 4.198, -12.207], [-3.468, 9.794, -11.726], [-5.966, 7.181, -10.313], [2.084, 7.209, -9.977], [-2.087, 6.946, -9.94], [-4.12, 5.543, -10.029], [0.067, 5.803, -9.885], [-3.943, 11.448, -9.855], [-6.019, 8.438, -8.129], [-2.05, 8.475, -8.036], [-1.988, 2.897, -7.981], [0.054, 4.236, -8.017], [-4.063, 4.195, -7.995], [-4.031, 9.896, -7.989], [-4.015, 5.667, -6.022], [-2.007, 7.089, -6.022], [4.015, 5.667, -6.022], [-6.022, 7.089, -6.022], [0.0, 5.667, -6.022], [-2.007, 1.422, -6.022], [-2.007, 8.5, -4.015], [2.007, 2.833, -4.015], [-2.007, 2.833, -4.015], [-4.015, 4.245, -4.015], [-4.015, 9.911, -4.015], [0.0, 4.245, -4.015], [-4.015, 5.667, -2.007], [-2.007, 7.089, -2.007], [4.015, 5.667, -2.007], [-6.022, 7.089, -2.007], [0.0, 5.667, -2.007], [-2.007, 1.422, -2.007], [-2.007, 8.5, 0.0], [-6.022, 8.5, 0.0], [-2.007, 2.833, 0.0], [-4.015, 4.245, 0.0], [-4.015, 9.911, 0.0], [0.0, 4.245, 0.0], [-4.015, 5.667, 2.007], [-2.007, 7.089, 2.007], [4.015, 5.667, 2.007], [-6.022, 7.089, 2.007], [0.0, 5.667, 2.007], [-2.007, 1.422, 2.007], [-2.007, 8.5, 4.015], [-6.022, 8.5, 4.015], [-2.007, 2.833, 4.015], [-4.015, 4.245, 4.015], [-4.015, 9.911, 4.015], [0.0, 4.245, 4.015], [-4.015, 5.667, 6.022], [-2.007, 7.089, 6.022], [4.015, 5.667, 6.022], [-6.022, 7.089, 6.022], [0.0, 5.667, 6.022], [-2.007, 1.422, 6.022], [-4.066, 4.209, 7.982], [0.056, 4.252, 8.014], [-4.048, 9.882, 8.052], [-1.987, 2.933, 7.937], [-2.048, 8.489, 8.021], [-6.048, 8.415, 8.14], [-4.002, 11.459, 9.89], [0.058, 5.848, 9.854], [-4.107, 5.542, 10.02], [-2.101, 6.985, 9.922], [2.064, 7.26, 9.92], [-5.963, 7.154, 10.324], [0.288, 1.038, 12.062], [-3.898, 4.182, 12.154], [0.267, 5.3, 12.242], [-1.754, 2.567, 12.212], [-2.092, 7.112, 12.344], [-5.768, 7.618, 13.065], [-3.81, 10.371, 13.229], [-1.818, 4.774, 13.391], [0.157, 7.567, 13.401], [2.201, 6.143, 13.447], [0.195, 3.267, 13.421], [-1.765, 9.138, 13.469], [-3.878, 6.163, 13.529], [2.268, 3.982, 14.53], [-5.933, 5.555, 14.597], [-3.764, 8.258, 14.636], [-1.84, 2.634, 14.698], [0.141, 1.267, 14.691], [-1.814, 6.896, 14.741], [0.198, 5.46, 14.74], [-3.822, 4.048, 14.754], [-5.831, 7.609, 15.906], [0.203, 3.355, 15.908], [-1.822, 4.76, 15.932], [-3.84, 10.43, 15.897], [2.191, 6.164, 15.929], [0.185, 7.592, 15.954], [-1.821, 9.04, 15.952], [-3.858, 6.172, 15.956], [2.191, 4.051, 17.136], [-5.852, 5.486, 17.144], [-1.834, 6.896, 17.188], [-1.824, 2.643, 17.171], [0.182, 1.226, 17.167], [-3.832, 8.314, 17.169], [-3.832, 4.055, 17.211], [0.178, 5.474, 17.2], [2.189, 6.188, 18.429], [-5.844, 7.602, 18.414], [-1.83, 9.018, 18.441], [-1.827, 4.77, 18.446], [-3.839, 10.436, 18.406], [-3.84, 6.185, 18.438], [0.181, 7.6, 18.446], [0.18, 3.351, 18.427], [0.18, 5.476, 19.695], [0.178, 1.227, 19.685], [-3.837, 8.313, 19.676], [-3.837, 4.061, 19.702], [-1.828, 2.645, 19.692], [2.182, 4.06, 19.666], [-5.846, 5.478, 19.675], [-1.83, 6.894, 19.698], [0.179, 7.6, 20.946], [0.177, 3.357, 20.936], [-3.841, 10.434, 20.912], [-3.839, 6.184, 20.938], [2.185, 6.183, 20.938], [-5.842, 7.606, 20.928], [-1.829, 9.021, 20.946], [-1.829, 4.773, 20.953], [-1.831, 6.904, 22.224], [-1.832, 2.644, 22.223], [2.174, 4.052, 22.208], [-5.851, 5.484, 22.215], [-3.837, 4.052, 22.188], [0.178, 5.479, 22.192], [0.176, 1.237, 22.177], [-3.828, 8.313, 22.184]]}}, {"contact_face": "(103)", "contact_strains_percent": [6.5, -3.3], "area_angstrom2": 45.5, "formula": "Al14As28Ga14Ni44V11", "electron_barrier_eV": 0.7, "hole_barrier_eV": 1.04, "interface_energy_J_per_m2": 0.81, "rough_electron_barriers_at_the_semiconductors_upper_and_lower_faces_from_the_field_in_its_middle_eV": [0.49, 0.9], "k_mesh": [4, 4, 1], "largest_force_eV_per_angstrom": 0.071, "relaxation_settled": true, "thickest_mixed_layer_angstrom": 2.4, "contact_atoms": 55, "contact_atoms_over_3.6_angstrom_from_the_semiconductors": 26, "structure_from_the_learned_potential": {"lattice_angstrom": [[4.015, 5.667, 0.0], [-4.015, 5.667, 0.0], [1.662, 0.028, 40.766]], "species": ["Ni", "Ni", "Ni", "Ni", "Ni", "Ni", "V", "Ga", "Ni", "Ni", "Ni", "Ni", "Ni", "Ni", "As", "Ga", "Ni", "As", "As", "Al", "Al", "As", "As", "As", "Ga", "Ga", "Al", "Al", "As", "As", "Ga", "As", "Ga", "As", "Al", "Al", "As", "As", "Ga", "As", "Ga", "As", "Al", "Al", "As", "As", "Ga", "As", "Ga", "As", "Al", "Al", "As", "As", "Ga", "As", "Ga", "As", "As", "As", "Al", "Al", "Ga", "Ga", "As", "As", "Ni", "Al", "As", "As", "Al", "Ni", "Ni", "Ni", "Ni", "Ni", "Ni", "V", "V", "Ni", "Ni", "Ni", "Ni", "Ni", "Ni", "V", "V", "Ni", "Ni", "Ni", "Ni", "Ni", "Ni", "V", "V", "Ni", "Ni", "Ni", "Ni", "Ni", "Ni", "V", "V", "Ni", "Ni", "Ni", "Ni", "Ni", "Ni", "V", "V"], "cartesian_positions_angstrom": [[2.53, 4.41, -17.658], [0.537, 7.237, -17.628], [-1.527, 3.203, -17.143], [-3.565, 6.078, -17.103], [0.361, 4.796, -16.719], [-1.622, 7.692, -16.629], [2.332, 6.471, -16.252], [0.237, 9.347, -16.146], [-1.822, 5.25, -15.708], [0.224, 2.418, -15.613], [0.197, 6.7, -15.154], [2.119, 4.314, -15.101], [1.984, 8.537, -14.754], [0.103, 11.325, -14.425], [-2.07, 7.181, -14.315], [-0.184, 4.406, -14.276], [-0.285, 8.595, -13.757], [2.031, 6.481, -13.71], [0.203, 10.207, -12.222], [1.975, 8.471, -12.104], [-1.837, 8.59, -11.965], [0.046, 4.077, -11.887], [-1.961, 7.076, -10.053], [1.953, 7.105, -10.044], [-0.032, 11.409, -10.035], [0.009, 5.638, -9.99], [-1.994, 8.49, -8.032], [2.0, 8.498, -8.028], [0.0, 9.923, -8.063], [0.006, 4.213, -8.006], [4.015, 5.667, -6.022], [-2.007, 7.089, -6.022], [0.0, 5.667, -6.022], [2.007, 7.089, -6.022], [2.007, 2.833, -4.015], [2.007, 8.5, -4.015], [0.0, 9.911, -4.015], [0.0, 4.245, -4.015], [4.015, 5.667, -2.007], [-2.007, 7.089, -2.007], [0.0, 5.667, -2.007], [2.007, 7.089, -2.007], [-2.007, 8.5, 0.0], [2.007, 8.5, 0.0], [0.0, 9.911, 0.0], [0.0, 4.245, 0.0], [4.015, 5.667, 2.007], [-2.007, 7.089, 2.007], [0.0, 5.667, 2.007], [2.007, 7.089, 2.007], [-2.007, 8.5, 4.015], [2.007, 8.5, 4.015], [0.0, 9.911, 4.015], [0.0, 4.245, 4.015], [4.015, 5.667, 6.022], [-2.007, 7.089, 6.022], [0.0, 5.667, 6.022], [2.007, 7.089, 6.022], [0.011, 9.794, 7.956], [-0.019, 4.291, 8.073], [-2.075, 8.523, 7.989], [2.07, 8.454, 8.088], [-0.044, 11.327, 9.739], [-0.001, 5.802, 10.002], [-2.063, 7.155, 10.008], [2.033, 7.175, 10.236], [-0.119, 0.881, 11.818], [-2.21, 8.076, 12.304], [-0.232, 5.102, 12.378], [-0.116, 9.994, 12.877], [1.844, 7.096, 12.914], [-2.266, 5.768, 13.388], [-0.264, 2.938, 13.4], [1.632, 4.562, 13.7], [-0.411, 7.341, 13.791], [1.508, 9.047, 14.297], [3.578, 6.233, 14.348], [-0.536, 5.009, 14.897], [-2.572, 7.81, 14.906], [-0.642, 9.468, 15.306], [1.388, 6.625, 15.338], [-0.737, 2.604, 15.795], [-2.704, 5.408, 15.821], [1.226, 4.226, 16.28], [-0.781, 7.064, 16.297], [3.159, 5.851, 16.779], [1.137, 8.684, 16.769], [-2.94, 7.496, 17.278], [-0.922, 4.653, 17.296], [-1.003, 9.132, 17.748], [1.004, 6.29, 17.759], [-3.088, 5.088, 18.249], [-1.089, 2.26, 18.243], [0.86, 3.895, 18.746], [-1.153, 6.73, 18.75], [2.793, 5.531, 19.236], [0.782, 8.362, 19.231], [0.707, 1.499, 19.708], [-1.295, 4.334, 19.73], [-1.375, 8.797, 20.201], [0.631, 5.964, 20.199], [2.562, 7.61, 20.701], [0.561, 10.423, 20.691], [0.497, 3.568, 21.186], [-1.52, 6.401, 21.191], [2.422, 5.213, 21.678], [0.408, 8.031, 21.683], [0.332, 1.166, 22.126], [-1.668, 4.016, 22.147], [0.27, 5.65, 22.644], [-1.757, 8.445, 22.678]]}, "structure_relaxed_in_r2scan": {"lattice_angstrom": [[4.015, 5.667, 0.0], [-4.015, 5.667, 0.0], [1.653, 0.051, 40.757]], "species": ["Ni", "Ni", "Ni", "Ni", "Ni", "Ni", "V", "Ga", "Ni", "Ni", "Ni", "Ni", "Ni", "Ni", "As", "Ga", "Ni", "As", "As", "Al", "Al", "As", "As", "As", "Ga", "Ga", "Al", "Al", "As", "As", "Ga", "As", "Ga", "As", "Al", "Al", "As", "As", "Ga", "As", "Ga", "As", "Al", "Al", "As", "As", "Ga", "As", "Ga", "As", "Al", "Al", "As", "As", "Ga", "As", "Ga", "As", "As", "As", "Al", "Al", "Ga", "Ga", "As", "As", "Ni", "Al", "As", "As", "Al", "Ni", "Ni", "Ni", "Ni", "Ni", "Ni", "V", "V", "Ni", "Ni", "Ni", "Ni", "Ni", "Ni", "V", "V", "Ni", "Ni", "Ni", "Ni", "Ni", "Ni", "V", "V", "Ni", "Ni", "Ni", "Ni", "Ni", "Ni", "V", "V", "Ni", "Ni", "Ni", "Ni", "Ni", "Ni", "V", "V"], "cartesian_positions_angstrom": [[2.539, 4.408, -17.644], [0.549, 7.219, -17.615], [-1.527, 3.193, -17.124], [-3.553, 6.064, -17.094], [0.353, 4.777, -16.701], [-1.63, 7.676, -16.652], [2.327, 6.465, -16.243], [0.246, 9.337, -16.127], [-1.821, 5.263, -15.688], [0.227, 2.393, -15.621], [0.211, 6.7, -15.134], [2.12, 4.314, -15.07], [2.002, 8.518, -14.731], [0.114, 11.354, -14.424], [-2.061, 7.199, -14.335], [-0.188, 4.39, -14.271], [-0.262, 8.608, -13.748], [2.01, 6.434, -13.681], [0.206, 10.215, -12.196], [1.964, 8.471, -12.136], [-1.824, 8.614, -11.964], [0.035, 4.067, -11.868], [-1.974, 7.079, -10.044], [1.938, 7.131, -10.049], [-0.054, 11.424, -10.033], [0.002, 5.65, -9.994], [-1.994, 8.496, -8.039], [1.996, 8.506, -8.033], [-0.004, 9.94, -8.053], [0.004, 4.228, -8.004], [4.015, 5.667, -6.022], [-2.007, 7.089, -6.022], [0.0, 5.667, -6.022], [2.007, 7.089, -6.022], [2.007, 2.833, -4.015], [2.007, 8.5, -4.015], [0.0, 9.911, -4.015], [0.0, 4.245, -4.015], [4.015, 5.667, -2.007], [-2.007, 7.089, -2.007], [0.0, 5.667, -2.007], [2.007, 7.089, -2.007], [-2.007, 8.5, 0.0], [2.007, 8.5, 0.0], [0.0, 9.911, 0.0], [0.0, 4.245, 0.0], [4.015, 5.667, 2.007], [-2.007, 7.089, 2.007], [0.0, 5.667, 2.007], [2.007, 7.089, 2.007], [-2.007, 8.5, 4.015], [2.007, 8.5, 4.015], [0.0, 9.911, 4.015], [0.0, 4.245, 4.015], [4.015, 5.667, 6.022], [-2.007, 7.089, 6.022], [0.0, 5.667, 6.022], [2.007, 7.089, 6.022], [0.035, 9.797, 7.942], [-0.006, 4.292, 8.058], [-2.056, 8.528, 7.995], [2.094, 8.439, 8.101], [-0.009, 11.313, 9.754], [0.023, 5.814, 9.994], [-2.037, 7.162, 9.984], [2.051, 7.175, 10.219], [-0.161, 0.844, 11.829], [-2.235, 8.037, 12.293], [-0.21, 5.131, 12.378], [-0.153, 9.979, 12.863], [1.832, 7.089, 12.936], [-2.268, 5.723, 13.385], [-0.284, 2.95, 13.376], [1.624, 4.526, 13.702], [-0.433, 7.296, 13.768], [1.481, 9.048, 14.297], [3.594, 6.236, 14.351], [-0.55, 4.988, 14.933], [-2.583, 7.804, 14.912], [-0.642, 9.465, 15.316], [1.387, 6.619, 15.34], [-0.744, 2.602, 15.78], [-2.713, 5.409, 15.83], [1.22, 4.225, 16.277], [-0.79, 7.066, 16.288], [3.15, 5.855, 16.79], [1.138, 8.674, 16.78], [-2.946, 7.497, 17.272], [-0.926, 4.656, 17.292], [-1.0, 9.143, 17.754], [0.997, 6.29, 17.757], [-3.09, 5.091, 18.248], [-1.093, 2.262, 18.245], [0.86, 3.898, 18.753], [-1.159, 6.738, 18.758], [2.792, 5.547, 19.235], [0.782, 8.367, 19.235], [0.709, 1.506, 19.709], [-1.294, 4.338, 19.735], [-1.38, 8.801, 20.201], [0.625, 5.974, 20.198], [2.562, 7.621, 20.702], [0.557, 10.432, 20.686], [0.492, 3.577, 21.189], [-1.52, 6.408, 21.2], [2.427, 5.23, 21.692], [0.414, 8.043, 21.683], [0.337, 1.177, 22.132], [-1.677, 4.014, 22.149], [0.273, 5.653, 22.629], [-1.767, 8.465, 22.668]]}}], "notes_on_the_results": {"notes": ["in 1 of its 3 cells the two crystals have mixed, so the interface isn't abrupt: the barrier there is that of the mixed layer found, and not of the contact's own crystal and face, and the interface energy includes the heat of that reaction, as far as this thin cell and short search let it go", "the search could add or remove atoms at the chemical potentials given, as if from a reservoir, and the interface energy includes what that gained; had the two crystals been their only source, with pure elements left over or the alloy's proportions shifted, the same cells would give 1.16 J/m², or less if those elements reacted in turn"]}, "run_times": ["structure search with the learned potential PET-MAD, 5 runs (111 to 282 atoms): 389 to 1,258 s each on 16 vCPUs (AMD EPYC, Intel Xeon).", "r²SCAN relaxation in our DFT code (282 atoms): 610 s on 60 vCPUs (AMD EPYC).", "r²SCAN single point in our DFT code (282 atoms): 1,943 s on 60 vCPUs (AMD EPYC).", "r²SCAN relaxation in our DFT code, 2 runs (111 to 165 atoms): 198 to 296 s each on 16 vCPUs (AMD EPYC).", "r²SCAN single point in our DFT code (165 atoms): 193 s on 60 vCPUs (AMD EPYC).", "r²SCAN single point in our DFT code (111 atoms): 329 s on 16 vCPUs (Intel Xeon)."]}